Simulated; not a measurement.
{"series": "Ions by the loss of PH3 from Al(PH3)X, in the gas", "what_changes": "the ligand X", "about": "These values are gathered from the members' own records, and the series may have further members that aren't given here. A pair of members is compared in the methods that have both. The methods disagree on it if two put it in opposite orders, each by more than any stated margin, and it's otherwise too close to tell if one is within that margin. Signs are counted likewise. A percentage is null where the mean size is within the margin. Agreement between methods doesn't show that they're right.", "quantities": [{"quantity": "the threshold at 0 K of dissociative ionisation, in eV", "methods_and_checks": ["A threshold is the least energy that an electron has to bring for the parts at rest, with no barrier or resonance calculated, and a negative one means that the step gives out energy. Single points in PySCF, in a triple-zeta basis with diffuse functions (quadruple zeta for CCSD(T)), on ωB97X-D3(BJ) structures, with a shared spin–orbit shift and, unless the value is vertical, zero-point energy. A member may never have been made. Each ion has the lowest form that any start reached. Other isomers weren't searched for, and may lie lower. The check that follows covers only the members that are marked as within it. On 16 measured thresholds of dissociative ionisation (of halomethanes, three hydrides and three carbonyls), ωB97M-V is off by a mean of 0.25 eV (2.1%), which passes the limit of 3% that was set beforehand, as do its trends."], "members": [{"member": "e⁻ + AlH(PH3) → AlH⁺ + PH3 + 2 e⁻ (X = H)", "ωB97M-V": 8.39, "PBE0-D3(BJ)": 8.49, "r²SCAN-D4": 8.38, "B2GP-PLYP-D3(BJ)": 8.36, "CCSD(T)": 8.5}, {"member": "e⁻ + AlMe(PH3) → AlMe⁺ + PH3 + 2 e⁻ (X = Me)", "ωB97M-V": 7.82, "PBE0-D3(BJ)": 7.82, "r²SCAN-D4": 7.7, "B2GP-PLYP-D3(BJ)": 7.8, "CCSD(T)": 7.94}, {"member": "e⁻ + AlCl(PH3) → AlCl⁺ + PH3 + 2 e⁻ (X = Cl)", "ωB97M-V": 9.37, "PBE0-D3(BJ)": 9.3, "r²SCAN-D4": 9.1, "B2GP-PLYP-D3(BJ)": 9.26, "CCSD(T)": 9.32}], "agreement": {"margin": 0.05, "all methods": {"on_each_member's_sign": {"agree": 3, "disagree": 0}, "on_each_pair's_order": {"agree": 3, "disagree": 0}}, "PBE0-D3(BJ) against ωB97M-V": {"on_each_member's_sign": {"agree": 3, "disagree": 0}, "on_each_pair's_order": {"agree": 3, "disagree": 0}, "mean_difference": 0.01, "mean_absolute_difference_as_percent_of_the_mean_size": 0.7, "mean_absolute_difference_in_changes_between_members_as_percent_of_their_mean_size": 11.0}, "r²SCAN-D4 against ωB97M-V": {"on_each_member's_sign": {"agree": 3, "disagree": 0}, "on_each_pair's_order": {"agree": 3, "disagree": 0}, "mean_difference": -0.133, "mean_absolute_difference_as_percent_of_the_mean_size": 1.6, "mean_absolute_difference_in_changes_between_members_as_percent_of_their_mean_size": 16.8}, "B2GP-PLYP-D3(BJ) against ωB97M-V": {"on_each_member's_sign": {"agree": 3, "disagree": 0}, "on_each_pair's_order": {"agree": 3, "disagree": 0}, "mean_difference": -0.0533, "mean_absolute_difference_as_percent_of_the_mean_size": 0.6, "mean_absolute_difference_in_changes_between_members_as_percent_of_their_mean_size": 5.8}, "CCSD(T) against ωB97M-V": {"on_each_member's_sign": {"agree": 3, "disagree": 0}, "on_each_pair's_order": {"agree": 3, "disagree": 0}, "mean_difference": 0.06, "mean_absolute_difference_as_percent_of_the_mean_size": 1.1, "mean_absolute_difference_in_changes_between_members_as_percent_of_their_mean_size": 11.0}}}, {"quantity": "the threshold at 0 K of dissociative attachment, with the electron on what remains, in eV", "methods_and_checks": ["A threshold is the least energy that an electron has to bring for the parts at rest, with no barrier or resonance calculated, and a negative one means that the step gives out energy. Single points in PySCF, in a triple-zeta basis with diffuse functions (quadruple zeta for CCSD(T)), on ωB97X-D3(BJ) structures, with a shared spin–orbit shift and, unless the value is vertical, zero-point energy. A member may never have been made. Each ion has the lowest form that any start reached. Other isomers weren't searched for, and may lie lower. Thresholds of attachment aren't checked against measurements."], "members": [{"member": "e⁻ + AlH(PH3) → AlH⁻ + PH3 (X = H)", "ωB97M-V": 0.14, "PBE0-D3(BJ)": 0.04, "r²SCAN-D4": -0.05, "B2GP-PLYP-D3(BJ)": 0.13, "CCSD(T)": 0.01}, {"member": "e⁻ + AlCl(PH3) → AlCl⁻ + PH3 (X = Cl)", "ωB97M-V": 0.08, "PBE0-D3(BJ)": -0.1, "r²SCAN-D4": -0.19, "B2GP-PLYP-D3(BJ)": 0.03, "CCSD(T)": -0.07}], "agreement": {"margin": 0.05, "all methods": {"on_each_member's_sign": {"agree": 0, "disagree": 1, "too_close_to_tell": 1}, "on_each_pair's_order": {"agree": 1, "disagree": 0}}, "PBE0-D3(BJ) against ωB97M-V": {"on_each_member's_sign": {"agree": 0, "disagree": 1, "too_close_to_tell": 1}, "on_each_pair's_order": {"agree": 1, "disagree": 0}, "mean_difference": -0.14, "mean_absolute_difference_as_percent_of_the_mean_size": 127.3, "mean_absolute_difference_in_changes_between_members_as_percent_of_their_mean_size": 133.3}, "r²SCAN-D4 against ωB97M-V": {"on_each_member's_sign": {"agree": 0, "disagree": 1, "too_close_to_tell": 1}, "on_each_pair's_order": {"agree": 1, "disagree": 0}, "mean_difference": -0.23, "mean_absolute_difference_as_percent_of_the_mean_size": 209.1, "mean_absolute_difference_in_changes_between_members_as_percent_of_their_mean_size": 133.3}, "B2GP-PLYP-D3(BJ) against ωB97M-V": {"on_each_member's_sign": {"agree": 1, "disagree": 0, "too_close_to_tell": 1}, "on_each_pair's_order": {"agree": 1, "disagree": 0}, "mean_difference": -0.03, "mean_absolute_difference_as_percent_of_the_mean_size": 27.3, "mean_absolute_difference_in_changes_between_members_as_percent_of_their_mean_size": 66.7}, "CCSD(T) against ωB97M-V": {"on_each_member's_sign": {"agree": 0, "disagree": 1, "too_close_to_tell": 1}, "on_each_pair's_order": {"agree": 1, "disagree": 0}, "mean_difference": -0.14, "mean_absolute_difference_as_percent_of_the_mean_size": 127.3, "mean_absolute_difference_in_changes_between_members_as_percent_of_their_mean_size": 33.3}}}]}